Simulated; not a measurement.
{"formula": "Ce5AmN6", "space_group": "C2/m", "property": "electric field gradients and quadrupole couplings", "method": {"name": "r²SCAN", "program": "dft", "known_error": "In our tests on 74 crystals, none a known magnet or with a U, 83 quadrupole couplings lay typically 10% from the measured ones, but small ones can be far off, and in four salts with nearly degenerate d orbitals Fe's Mössbauer splittings were mostly 1.6 to 3 times too large."}, "notes": ["The gradients are for atoms at rest. Vzz is the tensor's principal value of largest size. A coupling is the size of eQVzz/h, for the isotope's tabulated quadrupole moment Q (Stone, IAEA, INDC(NDS)-0833, 2021). A site's number counts its element's sites in the structure's order.", "Spin–orbit coupling is left out, which can move the gradients at and beside Ce and Am. In our tests it moved some heavy elements' by next to nothing, and Bi's in Bi₂Se₃ by over half.", "The remaining notes are on the crystal's structure and ground state.", "Nearly all the compounds of Am from which the hull is built are copies of like elements' compounds, so a missing competing phase is likelier than usual.", "r²SCAN leaves the 4f electron of trivalent Ce at the Fermi level, which can make an insulator a metal. A partly filled 4f shell has several states in r²SCAN, and a calculation can end in one that is up to 0.1 eV per atom above the lowest.", "A partly filled 5f shell has several states in r²SCAN, and a calculation can end in one that is up to 0.1 eV per atom above the lowest, with another gap and another ranking of the magnetic orders. In our tests, r²SCAN's volumes for metals with moments on americium ran from 4 to 15% too large. In our tests against measurement, r²SCAN bound trivalent americium too weakly, by about 0.8 eV for each Am atom, and tetravalent by 0.4. So it can make americium divalent where it really isn't.", "The ground state's moments on americium are the spins alone, without the orbital moments that spin–orbit coupling brings. In trivalent americium, the usual kind, the orbital moment cancels the spin, so americium may really have no moment.", "DFT can miss strong correlation in the 5f bands of americium, so the real states at the Fermi level may be quite different.", "r²SCAN can give a metal moments that are too large, or that the real one lacks, and can choose the wrong order."], "caution": "Some of these results are doubtful; see the notes after them.", "structure": {"cell": {"a": 6.199, "b": 10.735, "c": 6.212, "beta": 109.42}, "sites": [["Ce", "2a", 0, 0, 0], ["Ce", "4g", 0, 0.334, 0], ["Ce", "4h", 0, 0.1669, 0.5], ["Am", "2d", 0, 0.5, 0.5], ["N", "4i", 0.2434, 0, 0.7523], ["N", "8j", 0.2547, 0.3298, 0.7534]], "relaxed_in": "r²SCAN", "starting_structure": "a guess, made by putting other elements into another crystal's structure, with its cell estimated from like compounds, by learned potentials and a fit to DFT's volumes"}, "values": {"sites": {"Ce1": {"Vzz_1e21_V_per_m2": null}, "Ce2": {"Vzz_1e21_V_per_m2": null}, "Ce3": {"Vzz_1e21_V_per_m2": null}, "Am": {"Vzz_1e21_V_per_m2": null}, "N1": {"Vzz_1e21_V_per_m2": 0.27, "asymmetry": 0.25, "Vzz_axis": "along its bonds to Am and Ce", "isotope": "14N", "quadrupole_coupling_size_MHz": 0.135, "highest_NQR_line_MHz": 0.11}, "N2": {"Vzz_1e21_V_per_m2": 0.29, "asymmetry": 0.12, "Vzz_axis": "along its bonds to Am and Ce", "isotope": "14N", "quadrupole_coupling_size_MHz": 0.145, "highest_NQR_line_MHz": 0.113}}}, "ground_state": {"method": "r²SCAN", "program": "dft", "energy_above_hull_meV_per_atom": 2, "magnetic_order": "antiferromagnetic"}, "notes_on_the_results": {"notes": ["In 10²¹ V/m², Vzz comes out as +3.38 (asymmetry 0.81) at Ce1, +1.98 (asymmetry 0.47) at Ce2, −0.43 (asymmetry 0.59) at Ce3 and +1.12 (asymmetry 0.84) at Am. That isn't given as a value, since the f shell may be partly filled, and this calculation can't be relied on for which of its orbitals are filled.", "By Löwdin's projections, N1's p orbital along the axis of Vzz holds 1.36 electrons, and the two across it 1.35 each on average; N2's p orbital along the axis of Vzz holds 1.36 electrons, and the two across it 1.35 each on average. These counts move charge from anions to cations, so they compare only between sites with like neighbours, and to about 0.03 electron. In our tests an imbalance of under 0.2 electron followed the gradient poorly.", "The gradients are those of the magnetic state, whose order, uneven filling of the orbitals or slight distortion can give a site a gradient or an asymmetry that the structure's symmetry forbids. Where it makes a site's atoms differ, the largest is given. Vzz runs from +0.22 to +0.27 at N1 and from +0.23 to +0.29 at N2. An NQR line leaves out the hyperfine field of that order, which would split it.", "Where the asymmetry is near 1, Vzz's sign and axis say little.", "The remaining notes are on the crystal's structure and ground state.", "In its magnetic order, a distortion shifts atoms by up to 0.01 Å, which is averaged out in the structure that is given."]}, "run_times": {"this_property": ["r²SCAN single point with electric field gradients, 2 runs (24 atoms, spin-polarised): 8.1 min (256 k-points) and 9.6 min (512 k-points) on 16 vCPUs.", "r²SCAN single point (24 atoms, 256 k-points, spin-polarised): 11 min on 16 vCPUs (Intel Xeon).", "Together these used 7.7 vCPU-hours."]}}